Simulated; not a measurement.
{"formula": "CrNiRh6", "space_group": "P4/mmm", "property": "magnetic ground state among collinear orders", "method": {"name": "r²SCAN", "program": "dft", "known_error": "On metals of V to Ni other than oxides and halides in our tests, it told rightly whether a magnet has a net moment or is an antiferromagnet in 82 of 96, made strong magnets' net moments 14% too large on average, and gave moments to 13 of 22 that have no magnetic order. Its competing phases and elements may have used any of our builds. Put on one zero, their energies agreed within 0.13 meV per atom in nine of ten, but about one magnetic run in fifty ended in another state."}, "notes": ["The moments are spins alone, and a site's is that within a sphere whose radius is about 0.4 of its atom's shortest bond.", "A label such as Rh1 counts that element's sites, in the structure's order.", "Moments that are too large can reverse the polarisation's sign, as they do in iron.", "r²SCAN puts the magnetic metals Cr, Fe and Co too low in energy beside many of their compounds, so one that has been made can seem unstable, most of all where that element is among its competing phases.", "In our tests r²SCAN made most magnetic metals' net moments too large, a few by over half. A weak moment can be several times too large, and even a large one may not be real."], "caution": "Some of these results are doubtful; see the notes after them.", "values": {"magnetic_order": "ferrimagnetic", "kind_of_order_is_decided_in_this_method": true, "net_moment_μB_per_formula_unit": 0.2, "magnetisation_T": 0.022, "site_moments_μB": {"Cr": -2.67, "Ni": 0.9, "Rh1": 0.28, "Rh2": 0.45, "Rh3": 0.39}, "spin_polarisation_at_fermi_level_percent": -38, "list_of_orders": [{"order": "parallel spins on Cr with Ni opposed", "energy_meV_per_magnetic_atom": 0}, {"order": "spins opposed in all of the Cr–Cr pairs at 3.76 Å and none of the Cr–Ni pairs at 3.76 Å", "energy_meV_per_magnetic_atom": 39}, {"order": "the ground state's order (spins opposed in none of the Cr–Cr pairs at 3.76 Å and all of the Cr–Ni pairs at 3.76 Å)", "energy_meV_per_magnetic_atom": 47}]}, "structure": {"cell": {"a": 3.762, "c": 7.529}, "sites": [["Cr", "1a", 0, 0, 0], ["Ni", "1b", 0, 0, 0.5], ["Rh", "1c", 0.5, 0.5, 0], ["Rh", "1d", 0.5, 0.5, 0.5], ["Rh", "4i", 0, 0.5, 0.2511]], "relaxed_in": "r²SCAN", "starting_structure": "a calculated one from the Alexandria database"}, "ground_state": {"method": "r²SCAN", "program": "dft", "energy_above_hull_meV_per_atom": 9}, "notes_on_the_results": {"notes": ["By their coarse meshes of k-points, the list's energies can be several meV off.", "The polarisation is averaged over about 0.1 eV, and is negative since it favours the minority spin.", "Spins are opposed in all of the Cr–Ni pairs at 3.76 Å and in none of the Cr–Cr pairs at 5.32 Å.", "This is the lowest state found from nine collinear starts. The list's distances and energies, per Cr or Ni atom, are from rougher runs with fewer k-points, on the structure relaxed from parallel spins. With the full k-points, and relaxed only where that promised a gain, the best other state whose large spins aren't parallel lies 31 meV per Cr or Ni atom higher. The list leaves out further states, from +70 up."]}}